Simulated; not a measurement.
{"formula": "ThNBr", "space_group": "P4/nmm", "property": "band gap", "method": {"name": "HSE06, without phonons or spin–orbit coupling, but for the values that name the coupling", "program": "dft", "known_error": "In our tests on 150 semiconductors to which it gave 1 to 4 eV, HSE06 missed the measured gap by 0.3 eV on average, and was up to about 1 eV too narrow in ionic ones."}, "notes": ["HSE06's band edges were sought on its k-mesh, at points where the ground state's bands lie at or near their edges, and where its own levels pointed to a narrower gap. So a place that symmetry doesn't fix is usually taken from those bands, and is only rough.", "The change that spin–orbit coupling makes to the gap is from HSE06 made self-consistent with it.", "Coordinates of k are in the reciprocal axes of the conventional cell."], "caution": "The crystal's structure or ground state is in some doubt; see the notes after the results.", "values": {"band_gap_eV": 3.62, "gap_type": "indirect", "valence_top_at": "near k = (0.29, 0.29, 0)", "conduction_bottom_at": "Γ", "least_direct_gap_eV": 3.79, "least_direct_gap_at": "Γ", "band_gap_with_spin_orbit_eV": 3.62, "least_direct_gap_with_spin_orbit_eV": 3.65}, "structure": {"origin_choice": 2, "cell": {"a": 4.093, "c": 7.585}, "sites": [["Th", "2c", 0.25, 0.25, 0.1514], ["N", "2a", 0.75, 0.25, 0], ["Br", "2c", 0.25, 0.25, 0.6334]], "relaxed_in": "r²SCAN+rVV10", "starting_structure": "a calculated one from the Materials Project"}, "ground_state": {"method": "r²SCAN+rVV10", "program": "dft", "energy_above_hull_meV_per_atom": 0, "band_gap_eV": 2.86, "band_gap_with_spin_orbit_eV": 2.85, "magnetic_order": "none"}, "notes_on_the_results": {"notes": ["The remaining notes are on the crystal's structure and ground state.", "The crystal's strongest bonds, judged by their lengths, formed layers before its relaxation, and now form a three-dimensional network."]}, "run_times": {"this_property": ["HSE06 single point with band energies, 2 runs (6 atoms, bands at 1 k-point): 7 s (32 k-points) and 12 s (64 k-points) on 16 vCPUs (AMD EPYC).", "HSE06+SOC single point with band energies (6 atoms, 32 k-points, bands at 1 k-point): 28 s on 16 vCPUs (AMD EPYC).", "Together these used 13 vCPU-minutes."]}}